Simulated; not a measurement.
{"formula": "Sr3Ni4Zn4", "space_group": "I-43m", "property": "Bader charges", "method": {"name": "r²SCAN, with Bader's analysis of the density", "program": "our DFT code", "known_error": "In our tests on over 100 crystals, our DFT code's and VASP's mean charges of an element differed by 0.01 e in the median, and by about 0.3 e at most, in perchlorates, where our DFT code's match a calculation with all the electrons."}, "notes": ["A Bader charge is not an oxidation state: in a salt it's usually smaller, and in an alloy it also counts how the atoms share the space.", "Our own script averages the atoms' charges, and gives any maximum of the density on a bond between two like atoms of a non-metal or metalloid to those atoms.", "Electrons between the atoms, as in an electride, count as an atom's unless the density has a maximum there."], "structure": {"cell": {"a": 7.524}, "sites": [["Sr", "6b", 0, 0.5, 0.5], ["Ni", "8c", 0.1148, 0.1148, 0.1148], ["Zn", "8c", 0.3003, 0.3003, 0.3003]], "relaxed_in": "r²SCAN", "starting_structure": "a calculated one from the Alexandria database"}, "values": {"mean_charges_e": {"Sr": 1.29, "Ni": -0.55, "Zn": -0.42}, "mean_basin_volumes_Å3": {"Sr": 19.6, "Ni": 16.8, "Zn": 21.7}}, "ground_state": {"method": "r²SCAN", "program": "our DFT code", "energy_above_hull_meV_per_atom": 5, "magnetic_order": "none"}, "run_times": {"this_property": ["Our DFT code, r²SCAN single point with Bader charges (11 atoms, 8×8×8 k-mesh): 29 s on 4 vCPUs (AMD EPYC)."]}}